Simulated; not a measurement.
{"formula": "MgInAlF6", "space_group": "P312", "property": "surface energy and band edges", "of": {"face": "(1 1 -2 0)", "termination": "F, with F at 0.19 Å and F at 0.43 Å beneath it as cut"}, "method": {"name": "r²SCAN on a slab, with HSE06 for the band edges that are marked so", "program": "dft", "known_error": "In our tests on ten faces, ionisation energies were on average 0.4 eV off in HSE06 and 0.8 in r²SCAN, and up to 1.1 and 1.7 too low (MgO), and seven faces' affinities 0.3 and 0.4 eV off on average, and up to 0.9 and 1.2; the surface energy is untested."}, "notes": ["The cut breaks 3.8 Al–F (1.82 Å), 3.8 In–F (2.77 Å) and 3.8 Mg–F (1.99 Å) bonds per nm², for the two new faces together.", "The slab is bare and stoichiometric. A learned potential (PET-OMat) chose its cut and starting positions, from which r²SCAN relaxed it, with its middle held. A reconstruction may have been missed.", "The remaining notes are on the crystal's structure and ground state.", "The gap of a halide in r²SCAN is typically 25 to 35% too narrow, by our tests."], "values": {"surface_energy_J_per_m2": 0.47, "ionisation_energy_eV": 6.62, "electron_affinity_eV": 2.4, "ionisation_energy_hse06_eV": 7.02, "electron_affinity_hse06_eV": 2.08, "gap_at_face_eV": 4.22, "tensile_surface_stress_averaged_over_directions_N_per_m": 0.2, "outer_atoms_move_out_from_slab_middle_A": {"F": 0.05}}, "structure": {"cell": {"a": 5.108, "c": 6.015}, "sites": [["Mg", "1a", 0, 0, 0], ["In", "1d", "1/3", "2/3", 0.5], ["Al", "1e", "2/3", "1/3", 0], ["F", "6l", 0.3584, 0.0568, 0.8297]], "relaxed_in": "r²SCAN", "starting_structure": "a calculated one from the Alexandria database", "slab": {"atoms": 54, "thickness_A": 15.3, "surface_cell": {"a": 6.01, "b": 8.85, "gamma": 90.0}}}, "ground_state": {"method": "r²SCAN", "program": "dft", "energy_above_hull_meV_per_atom": 49, "magnetic_order": "none"}, "run_times": {"this_property": ["The learned potential PET-OMat, first guess at the structure, which DFT may not use (9 atoms): 7 s on 4 vCPUs (AMD EPYC).", "The learned potential PET-OMat, screening and relaxations of candidate slabs, 3 runs (at most 128 atoms): from 65 s (1 face) to 5.9 min (13 faces) on 16 vCPUs (AMD EPYC), summing to 8.5 min.", "r²SCAN relaxation in a fixed cell, 6 runs (cell with vacuum): from 34 s (36 atoms, 6 k-points, 6 steps) to 2.6 min (54 atoms, 6 k-points, 7 steps) on 16 vCPUs (Intel Xeon), summing to 8.2 min.", "r²SCAN single point, 8 runs (cell with vacuum): from 8 s (36 atoms, 12 k-points) to 87 s (108 atoms, 6 k-points) on 16 vCPUs, summing to 4.5 min.", "r²SCAN single point, 4 runs: from 18 s (9 atoms, 120 k-points) to 29 s (36 atoms, 4 k-points, cell with vacuum) on 4 vCPUs (Intel Xeon), summing to 92 s.", "r²SCAN single point with band energies, 3 runs (cell with vacuum): from 49 s (54 atoms, 12 k-points, bands at 16 k-points) to 3.4 min (108 atoms, 6 k-points, bands at 14 k-points) on 16 vCPUs (Intel Xeon), summing to 5.8 min.", "r²SCAN single point with band energies, 2 runs (9 atoms, bands at 1 k-point): 5 s (48 k-points) and 8 s (4×4×4 k-mesh) on 4 vCPUs (Intel Xeon).", "HSE06 single point with band energies (9 atoms, 48 k-points, bands at 2 k-points): 13 s on 16 vCPUs (Intel Xeon).", "HSE06 single point, 3 runs (cell with vacuum): from 25 s (36 atoms, 4 k-points) to 3.4 min (72 atoms, 4 k-points) on 16 vCPUs (Intel Xeon), summing to 5.8 min.", "Together these used 8.9 vCPU-hours.", "These runs were for 3 cuts of its faces together."]}}